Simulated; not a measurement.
{"formula": "Ca5Ni2Sb", "space_group": "I4/mcm", "property": "optical response and colour of a metal", "method": {"name": "r²SCAN", "program": "dft", "known_error": "In our tests on 21 metals, its reflectance near 633 nm missed the measured one by 4 percentage points in the median, but by 19 to 28 in copper, TiN and AuAl₂, and in an earlier test by 38 in VN."}, "notes": ["The spectrum is that of independent particles, without local fields or spin–orbit coupling. The free electrons' damping isn't calculated, but taken as 0.1 eV. The transitions between bands are smeared by 0.1 eV, and their lifetimes, which would smooth peaks and dips, are left out.", "A reflectance is a flat surface's at normal incidence, and the colour is that of its mirror reflection in daylight. They and ε are means over polarisations. The film is free-standing and has that mean ε, and the sunlight is AM1.5G. The sphere is far smaller than the wavelength, and a value for a range is a mean over photon energy. The dip is the lowest clear local minimum from 390 to 750 nm, and its place is only rough.", "The lowest plasmon is taken as the first energy at which ε₁ rises through zero with an ε₂ under 2, or under 5 if that zero is sharp. The strongest peak of energy loss can lie far higher. Over 8 eV ε₁ often grazes zero, so the plasmon can be many eV wide, and another zero could have counted. Its energy hasn't been tested against measurement."], "structure": {"cell": {"a": 7.636, "c": 14.828}, "sites": [["Ca", "4c", 0, 0, 0], ["Ca", "16l", 0.1755, 0.6755, 0.134], ["Ni", "8h", 0.395, 0.895, 0], ["Sb", "4a", 0, 0, 0.25]], "relaxed_in": "r²SCAN", "starting_structure": "a calculated one, made by putting other elements into a structure from the Materials Project or the Crystallography Open Database and relaxing it with the learned potential PET-OMat"}, "values": {"unscreened_plasma_energy_of_free_electrons_eV": 2.14, "least_unscreened_plasma_energy_over_polarisations_eV": 1.34, "polarisation_of_plasmon_and_onset": "across c", "lowest_plasmon_eV": 11.2, "interband_onset_eV": null, "reflectance_percent": {"450 nm": 37, "550 nm": 39, "633 nm": 44, "650 nm": 43}, "permittivity_at_633_nm": {"ε1": 1.2, "ε2": 12}, "dip_in_reflectance": {"wavelength_nm": 460, "reflectance_percent": 37}, "interband_ε2": {"0.5 eV": 34, "0.75 eV": 31, "1 eV": 24, "1.25 eV": 15, "1.5 eV": 11, "2 eV": 12, "3 eV": 10, "5 eV": 3.6}, "colour_CIELAB": {"L*": 70, "a*": 1, "b*": 3, "C*": 3}, "sunlight_absorbed_by_an_opaque_piece_percent": 53, "daylight_through_a_10_nm_film_percent": 40, "width_of_hyperbolic_range_eV": 0.0, "absorption_of_a_small_sphere_in_water_um2_per_um3": {"400 to 700 nm": 21, "700 to 1350 nm": 9.6}, "mean_interband_ε2_from_800_to_2500_nm": 22}, "ground_state": {"method": "r²SCAN", "program": "dft", "energy_above_hull_meV_per_atom": 53, "magnetic_order": "none"}, "notes_on_the_results": {"notes": ["The free electrons' plasma energy is 2.14 eV (2.4 across c and 1.3 along c). The plasmon is given for light polarised across c, where the crystal conducts best. That polarisation's ε₁ first rises through zero at 0.54 eV, but with an ε₂ of 34 that is too damped to count as a plasmon. The lowest zero that is sharp, or has little loss, is the plasmon at 11.20 eV.", "For light polarised across c, the ε₂ of the transitions between bands is already over 1 at 0.3 eV, the lowest energy that is looked at, so no onset is given. A clear window, in which it stays under 1 just above the plasmon, is looked for only where the plasmon lies under 5 eV.", "The absorption of a small sphere of it in water has no strong, clear peak between 0.5 and 5 eV, but rises to 95 μm² per μm³ by 5 eV. The sphere's plasmon needs ε₁ near −3.5 and a small ε₂.", "From 0.91 eV to 1.57 eV, ε₁ is negative for one polarisation and positive for another, and that is the widest of several such stretches. But to count as hyperbolic it has to be larger in size than ε₂ in both, and no such range is 0.05 eV wide. Within that stretch it comes nearest at 1.40 eV, where ε is −3.7 + 12i across c and 3.0 + 13i along c."]}, "run_times": {"this_property": ["r²SCAN single point with independent-particle optics (16 atoms, 147 k-points, 290 bands, k·p interpolation between the k-points): 2.7 min on 4 vCPUs (Intel Xeon)."]}}